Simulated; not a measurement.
{"formula": "KCaZnF6", "space_group": "Imma", "property": "magnetic ground state among collinear orders", "method": {"name": "r²SCAN", "program": "dft", "known_error": "On insulators without a U in our tests, it told rightly whether a magnet has a net moment or is an antiferromagnet in 124 of 135, missed measured ordered moments by 0.4 μB on average, and gave an order to 9 of 22 that really have none. Its competing phases and elements may have used any of our builds. Put on one zero, their energies agreed within 0.13 meV per atom in nine of ten, but about one magnetic run in fifty ended in another state."}, "notes": ["The moments are spins alone, and a site's is that within a sphere whose radius is about 0.4 of its atom's shortest bond.", "A label such as F3 counts that element's sites, in the structure's order."], "caution": "Some of these results are doubtful; see the notes after them.", "structure": {"cell": {"a": 7.275, "b": 7.465, "c": 9.665}, "sites": [["K", "4e", 0, 0.25, 0.6542], ["Ca", "4c", 0.25, 0.25, 0.25], ["Zn", "4a", 0, 0, 0], ["F", "4e", 0, 0.25, 0.0861], ["F", "4e", 0, 0.25, 0.3792], ["F", "16j", 0.1816, 0.0401, 0.8666]], "relaxed_in": "r²SCAN", "starting_structure": "a calculated one from the Alexandria database"}, "values": {"magnetic_order": "antiferromagnetic", "kind_of_order_is_decided_in_this_method": true, "net_moment_μB_per_formula_unit": 0.0, "site_moments_μB": {"Zn": [0.27, -0.27], "F3": [0.15, -0.15]}, "list_of_orders": [{"order": "the ground state's order (spins opposed in all of the Zn–Zn pairs at 3.73 Å, all at 6.06 Å and none at 7.27 Å)", "energy_meV_per_magnetic_atom": -14.1}, {"order": "spins opposed in half of the Zn–Zn pairs at 3.73 Å, all at 6.06 Å and none at 7.27 Å", "energy_meV_per_magnetic_atom": -13.7}, {"order": "spins opposed in none of the Zn–Zn pairs at 3.73 Å, all at 6.06 Å and none at 7.27 Å", "energy_meV_per_magnetic_atom": -13.4}, {"order": "spins opposed in half of the Zn–Zn pairs at 3.73 Å, half at 6.06 Å and all at 7.27 Å", "energy_meV_per_magnetic_atom": -8.4}, {"order": "parallel spins", "energy_meV_per_magnetic_atom": 0}]}, "ground_state": {"method": "r²SCAN", "program": "dft", "energy_above_hull_meV_per_atom": 43}, "notes_on_the_results": {"notes": ["By their coarse meshes of k-points, the list's energies can be several meV off.", "Spins are opposed in all of the Zn–Zn pairs at 3.73 Å. The spins form alternating (011) layers, 3.0 Å apart.", "This is the lowest state found from ten collinear starts. The list's distances and energies, per Zn, are from rougher runs with fewer k-points, on the structure relaxed from parallel spins. With the two compared states relaxed and with the full k-points, this state lies 14.6 meV per Zn below parallel spins. The list leaves out further states, from −7.9 up. In the list, the state at 0 is a metal.", "Where a spin is spread over several atoms, as here, the gap in r²SCAN was typically about half of HSE06's in our tests."]}}